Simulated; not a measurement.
{"formula": "ThPo2I2", "space_group": "C2/m", "property": "electric field gradients and quadrupole couplings", "method": {"name": "r²SCAN+rVV10", "program": "dft", "known_error": "In our tests on 74 crystals, 83 quadrupole couplings of various elements lay typically 10% from the measured ones, and within 25% four times in five, though small ones can be far off."}, "notes": ["The gradients are for atoms at rest. Vzz is the tensor's principal value of largest size. A coupling is the size of eQVzz/h, for the isotope's tabulated quadrupole moment Q (Stone, IAEA, INDC(NDS)-0833, 2021). A site's number counts its element's sites in the structure's order.", "Spin–orbit coupling is left out, which can move the gradients at and beside Th, Po and I. In our tests it moved some heavy elements' by next to nothing, and Bi's in Bi₂Se₃ by over half.", "The remaining notes are on the crystal's structure and ground state.", "Nearly all the compounds of Po from which the hull is built are copies of like elements' compounds, so a missing competing phase is likelier than usual.", "The ground state's two gaps alone don't show whether spin–orbit coupling has inverted the bands.", "Without spin–orbit coupling, the gap in r²SCAN+rVV10 of a compound of Pb, Bi or Po can be far wider than the real one, as it is in PbTe and Bi₂Te₃.", "With spin–orbit coupling a gap in r²SCAN+rVV10 is usually too narrow, unless the bands are inverted, so it needn't be nearer the real one than the gap without."], "caution": "Some of these results are doubtful; see the notes after them.", "values": {"sites": {"Th": {"Vzz_1e21_V_per_m2": -2.43, "asymmetry": 1.0, "isotope": "229Th", "quadrupole_coupling_size_MHz": 183, "highest_NQR_line_MHz": 48.5}, "Po1": {"Vzz_1e21_V_per_m2": 152, "asymmetry": 0.11}, "Po2": {"Vzz_1e21_V_per_m2": 158, "asymmetry": 0.14}, "I": {"Vzz_1e21_V_per_m2": -15.6, "asymmetry": 0.93, "Vzz_axis": "at 88° to its shortest bond (to Th)", "isotope": "127I", "quadrupole_coupling_size_MHz": 260, "highest_NQR_line_MHz": 69.4}}}, "structure": {"cell": {"a": 7.739, "b": 14.581, "c": 7.834, "beta": 111.4}, "sites": [["Th", "4g", 0, 0.1429, 0], ["Po", "4i", 0.1324, 0, 0.354], ["Po", "4i", 0.354, 0, 0.1218], ["I", "8j", 0.2249, 0.2103, 0.7466]], "relaxed_in": "r²SCAN+rVV10", "starting_structure": "a guess, made by putting other elements into another crystal's structure, with its cell estimated from like compounds, by learned potentials and a fit to DFT's volumes"}, "ground_state": {"method": "r²SCAN+rVV10", "program": "dft", "energy_above_hull_meV_per_atom": 0, "magnetic_order": "none"}, "notes_on_the_results": {"notes": ["By Löwdin's projections, I's p orbital along the axis of Vzz holds 1.84 electrons, and the two across it 1.70 each on average. These counts move charge from anions to cations, so they compare only between sites with like neighbours, and to about 0.03 electron. In our tests an imbalance of under 0.2 electron followed the gradient poorly.", "We haven't compared a gradient at Th, Po1 and Po2 with measurement, so the known error doesn't cover it.", "Where the asymmetry is near 1, Vzz's sign and axis say little."]}, "run_times": {"this_property": ["r²SCAN+rVV10 single point with electric field gradients (10 atoms, 108 k-points): 15 s on 16 vCPUs (Intel Xeon).", "r²SCAN+rVV10 single point (10 atoms, 108 k-points): 24 s on 16 vCPUs (Intel Xeon).", "Together these used 10 vCPU-minutes."]}}